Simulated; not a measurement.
{"formula": "Pr3Si6N11", "space_group": "P4bm", "property": "electric field gradients and quadrupole couplings", "method": {"name": "r²SCAN", "program": "our DFT code", "known_error": "In our tests on 74 crystals, 83 quadrupole couplings of various elements lay typically 10% from the measured ones, and within 25% four times in five, though small ones can be far off."}, "notes": ["The gradients are for atoms at rest. Vzz is the tensor's principal value of largest size. A coupling is the size of eQVzz/h, for the isotope's tabulated quadrupole moment Q (Stone, IAEA, INDC(NDS)-0833, 2021). A site's number counts its element's sites in the structure's order.", "Any hyperfine field from the 4f moments of Pr is left out.", "The remaining notes are on the crystal's structure and ground state.", "Pr is calculated as trivalent, with its 4f electrons held in the core, so their moment and levels are left out. Its PAW file is pslibrary's, regenerated with an added f projector that was set by agreement with VASP.", "The gap in r²SCAN is usually too narrow, but the 4f levels that are left out, above all Pr's and Tb's, can really lie inside a wide gap, and make the real one narrower still."], "caution": "Some of these results are doubtful; see the notes after them.", "structure": {"cell": {"a": 10.131, "c": 4.861}, "sites": [["Pr", "2a", 0, 0, 0], ["Pr", "4c", 0.1817, 0.6817, 0.0173], ["Si", "4c", 0.383, 0.883, 0.0502], ["Si", "8d", 0.0788, 0.2093, 0.5404], ["N", "2b", 0.5, 0, 0.0774], ["N", "4c", 0.3464, 0.8464, 0.7046], ["N", "8d", 0.0754, 0.2312, 0.188], ["N", "8d", 0.0797, 0.8211, 0.6489]], "relaxed_in": "r²SCAN", "starting_structure": "a measured one from the Crystallography Open Database"}, "values": {"sites": {"Pr1": {"Vzz_1e21_V_per_m2": null}, "Pr2": {"Vzz_1e21_V_per_m2": null}, "Si1": {"Vzz_1e21_V_per_m2": -2.2, "asymmetry": 0.83}, "Si2": {"Vzz_1e21_V_per_m2": 1.96, "asymmetry": 0.11}, "N1": {"Vzz_1e21_V_per_m2": 2.47, "asymmetry": 0.98, "isotope": "14N", "quadrupole_coupling_size_MHz": 1.22, "highest_NQR_line_MHz": 1.22}, "N2": {"Vzz_1e21_V_per_m2": -3.48, "asymmetry": 0.13, "Vzz_axis": "at 89° to its shortest bond (to Si)", "isotope": "14N", "quadrupole_coupling_size_MHz": 1.72, "highest_NQR_line_MHz": 1.34}, "N3": {"Vzz_1e21_V_per_m2": 1.96, "asymmetry": 0.2, "Vzz_axis": "at 34° to its shortest bond (to Si)", "isotope": "14N", "quadrupole_coupling_size_MHz": 0.97, "highest_NQR_line_MHz": 0.776}, "N4": {"Vzz_1e21_V_per_m2": 2.03, "asymmetry": 0.05, "Vzz_axis": "at 31° to its shortest bond (to Si)", "isotope": "14N", "quadrupole_coupling_size_MHz": 1.0, "highest_NQR_line_MHz": 0.763}}}, "ground_state": {"method": "r²SCAN", "program": "our DFT code", "energy_above_hull_meV_per_atom": 0, "magnetic_order_without_4f_moments": "none"}, "notes_on_the_results": {"notes": ["In 10²¹ V/m², Vzz comes out as +18.2 (asymmetry 0.00) at Pr1 and +13.1 (asymmetry 0.04) at Pr2. That isn't given as a value, since the 4f electrons are frozen as a round shell, which leaves out their own gradient.", "By Löwdin's projections, N1's p orbital along the axis of Vzz holds 1.43 electrons, and the two across it 1.58 each on average; N2's p orbital along the axis of Vzz holds 1.65 electrons, and the two across it 1.46 each on average; N4's p orbital along the axis of Vzz holds 1.43 electrons, and the two across it 1.55 each on average. These counts move charge from anions to cations, so they compare only between sites with like neighbours, and to about 0.03 electron. In our tests an imbalance of under 0.2 electron followed the gradient poorly.", "Where the asymmetry is near 1, Vzz's sign and axis say little."]}, "run_times": {"this_property": ["Our DFT code, r²SCAN single point with electric field gradients (40 atoms, 72 k-points): 19 s on 16 vCPUs (AMD EPYC).", "Our DFT code, r²SCAN single point (40 atoms, 72 k-points): 18 s on 16 vCPUs (AMD EPYC).", "Together these used 9.9 vCPU-minutes."]}}